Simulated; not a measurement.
{"formula": "FeGe3", "space_group": "P-1", "property": "magnetic moments under pressure", "method": {"name": "r²SCAN, from cells of slightly less and more volume with the shape and atoms relaxed, at 0 K", "program": "dft", "known_error": "In our tests of r²SCAN on three strongly magnetic metals, the net moment's fall with pressure was within 12% of the measured one in two of them, but three times too small in YFe₂, and in 29 crystals whose d ln m/d ln V was 1 or more, another meta-GGA found no magnetic order in half, and typically differed by a factor of two in the rest."}, "notes": ["The remaining notes are on the crystal's structure and ground state.", "r²SCAN puts the magnetic metals Cr, Fe and Co too low in energy beside many of their compounds, so one that has been made can seem unstable, most of all where that element is among its competing phases.", "r²SCAN can give a metal moments that are too large, or that the real one lacks, and can choose the wrong order."], "caution": "The crystal's structure or ground state is in some doubt; see the notes after the results.", "structure": {"cell": {"a": 4.669, "b": 4.696, "c": 6.341, "alpha": 83.57, "beta": 69.07, "gamma": 77.72}, "sites": [["Fe", "2i", 0.0258, 0.1053, 0.1797], ["Ge", "2i", 0.1462, 0.3629, 0.7851], ["Ge", "2i", 0.2779, 0.8314, 0.4294], ["Ge", "2i", 0.4645, 0.7647, 0.9118]], "relaxed_in": "r²SCAN", "starting_structure": "a calculated one from the Alexandria database"}, "values": {"log_moment_slope_with_log_volume": 10.4, "hydrostatic_bulk_modulus_GPa": 76.6}, "ground_state": {"method": "r²SCAN", "program": "dft", "energy_above_hull_meV_per_atom": 277, "magnetic_order": "antiferromagnetic"}, "notes_on_the_results": {"notes": ["With 2% less and more volume (steps of 0.02 in ln V), and the shape and atoms relaxed, in the same magnetic order, the pressure changes by +1.61 and −1.45 GPa, which is a bulk modulus of 76.6 GPa. Each 1% of volume changes a by 0.44%, b by 0.31% and c by 0.30%, and the angles too.", "The integral of the spin density's size, which is 0.38 μB per atom, changes by −23.64% when squeezed and by +17.87% when stretched, so d ln m/d ln V is 10.38.", "The remaining notes are on the crystal's structure and ground state.", "Against the structure on which the magnetic orders were first compared, the lowest one's relaxation strains the crystal by up to 1.5%."]}, "run_times": {"this_property": ["r²SCAN relaxation in a fixed cell, 13 runs (16 atoms, 384 k-points, spin-polarised): from 92 s (2 steps) to 3.0 min (5 steps) on 16 vCPUs (AMD EPYC), summing to 26 min."]}}